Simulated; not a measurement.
{"material": "amorphous SiO₂/largely crystalline HfO₂ with an oxide layer of 75% Ba and 25% Ta", "family": "dipole layers between amorphous silica and largely crystalline hafnia", "design": {"dopant": "Ta", "codopant": "Ba", "share": 75}, "added_cations_1e14_per_cm2": {"Ba": 5.44, "Ta": 1.81}, "method": "Learned potentials made this structure. NEP89 quenched the two films, and PET-MAD relaxed them, and then, with every mass set to 25 u, melted the middle of the stack at 5000 K, held it at 3200 K for 4.5 ps, cooled it to 1400 K in 9 ps and then to 100 K, and relaxed it. r²SCAN at 500 eV (PAW, Γ point, dipole correction) then relaxed it for up to 12 steps, towards 0.12 eV/Å. Atoms tagged 0 stayed where the potentials put them, and those tagged 2 moved as one body. The undoped stacks' and crystalline oxides' values were calculated beforehand in the DFT code, with the same PAW files. A threshold shift is the vacuum step of a blank, which is the same stack with a layer of HfO₂, less this stack's.", "check_against_measurements": "This method missed its check: for six elements, differences between mean shifts were 0.32 V off, where 0.25 was allowed and predicting no change gives 0.44. That supports a large change's direction, and not its size. The other quantities are unchecked. No measured shift was compared for Ba.", "limits": "There is no silicon channel, gate metal or fixed charge, and the layer was put at the interface by hand. The potentials have no explicit long-range electrostatics. PET-MAD's energies favour large dipoles more than r²SCAN's do, so it probably exaggerates differences between layers. The slab's free faces can set its gap. The melt's height is fixed by an assumed volume for each oxide, which the added thickness mostly repeats.", "note": "This is one small glass. Its step scatters from glass to glass by 0.6 to 1.2 V, depending on the layer, so only the mean of many is a prediction. A state's shares are as the DFT code divides it among the atoms, and another division would give other shares.", "zero_of_the_shifts": "The blank only adds HfO₂ to HfO₂, which should shift nothing, yet its vacuum step lies 0.26 ± 0.05 V from that of the stack with no layer, for an unknown cause. So the zero of these shifts is unsure by about that much, and those from the blank were mostly more negative than the measured ones.", "threshold_shift_of_all_cells_V": {"mean": -1.09, "standard_error": 0.079, "cells": 127, "mean_from_the_stack_with_no_layer": -0.825}, "r2SCAN": {"vacuum_step_hafnia_less_silica_eV": -0.676, "slab_gap_eV": 3.867, "highest_filled_state_shares": {"Si": 0.0, "O": 0.92, "Hf": 0.05, "Ba": 0.03, "Ta": 0.0}, "lowest_empty_state_shares": {"Si": 0.01, "O": 0.35, "Hf": 0.07, "Ba": 0.03, "Ta": 0.54}, "threshold_shift_V": -1.416, "largest_force_left_eV_per_angstrom": 0.06, "dopants": {"Ba": {"effective_coordination_number": 5.7, "oxygen_bond_angstrom": 2.733, "share_of_its_oxygens_on_Si": 0.68, "share_of_its_oxygens_on_Hf": 0.32}, "Ta": {"effective_coordination_number": 5.07, "oxygen_bond_angstrom": 1.948, "share_of_its_oxygens_on_Si": 0.45, "share_of_its_oxygens_on_Hf": 0.45}}, "Si_O_Si_bridges": 42, "oxygens_on_one_Si": 12, "O_O_bonds": 0}, "structure_from_the_learned_potentials": {"cell_angstrom": [10.5, 10.5, 30.0], "elements": "Si O Si Si Si O O O O Si O O Si O O O O O Si O O Si O O Si Si O Si O Si O O O O Si O O Si O Si O O O Si Si O Si Si Si O Si O O O Si O O O O O O O O Si O O O O O Si O O O Hf Hf Hf Hf Hf Hf O Hf O Hf O O O O O Hf Hf O O O O Hf O O O Hf O O O O O Hf O O O O Hf Hf Hf Hf O O O O O O O O Hf O Hf O O O Hf O O O O Hf O O O O Hf O Hf O O Hf O O Ba Ta Ba O O O Ba Ba O O O Ba O O Ba O Ta O", "tags": "1111011000111011111000110010011000100100011110010011110001100100001101111212212111112121222112222111121212112122121122111121122111221122222212221111111111111111111", "positions_angstrom": [[6.052, 0.018, 14.951], [8.232, 10.099, 11.699], [2.167, 7.357, 15.595], [2.187, 7.075, 9.586], [8.864, 7.868, 6.511], [7.308, 2.068, 11.967], [1.25, 5.759, 9.823], [5.533, 2.681, 6.848], [7.373, 4.471, 6.208], [2.384, 2.802, 9.064], [3.829, 7.298, 15.75], [9.493, 4.299, 10.446], [4.897, 4.912, 12.081], [10.433, 10.126, 8.739], [3.31, 9.964, 10.216], [8.526, 1.279, 9.829], [9.186, 7.972, 10.466], [3.513, 1.928, 9.861], [7.838, 7.583, 9.567], [9.747, 3.645, 5.56], [7.304, 3.575, 8.653], [9.928, 2.061, 5.94], [3.363, 5.355, 12.507], [7.31, 0.757, 15.626], [4.35, 5.27, 8.968], [6.373, 3.944, 7.359], [0.504, 9.769, 11.374], [0.784, 9.171, 7.727], [3.167, 4.187, 8.849], [1.997, 5.13, 13.374], [0.77, 4.921, 12.224], [6.188, 0.344, 5.83], [8.029, 0.079, 7.675], [1.421, 7.861, 8.413], [0.614, 4.533, 10.638], [2.064, 2.247, 7.601], [4.922, 0.519, 8.182], [6.232, 2.39, 13.137], [10.311, 8.581, 6.59], [8.949, 4.845, 6.341], [3.718, 6.763, 9.048], [9.495, 8.206, 13.053], [6.225, 9.004, 14.513], [8.482, 4.608, 9.181], [4.407, 0.582, 9.719], [1.906, 10.106, 7.044], [2.13, 1.106, 6.467], [7.447, 0.809, 10.955], [5.07, 1.144, 6.682], [5.334, 5.141, 7.7], [2.139, 9.482, 11.406], [1.514, 6.872, 16.988], [5.842, 0.51, 10.574], [7.758, 5.928, 9.75], [7.746, 10.481, 6.069], [3.649, 1.097, 5.884], [9.071, 6.394, 5.836], [5.023, 4.992, 10.444], [5.043, 3.342, 12.567], [9.815, 1.931, 7.569], [0.899, 1.515, 5.469], [2.802, 9.92, 12.766], [9.45, 4.824, 7.898], [9.256, 0.728, 8.508], [8.181, 7.773, 7.996], [7.981, 8.925, 5.63], [2.263, 7.865, 11.006], [5.961, 5.881, 12.789], [8.751, 1.072, 5.352], [9.532, 9.04, 11.703], [6.537, 8.215, 10.144], [1.188, 3.108, 10.108], [1.945, 8.97, 20.607], [7.09, 9.123, 24.219], [5.538, 7.453, 19.418], [8.84, 6.539, 23.12], [5.337, 1.287, 23.117], [3.567, 4.907, 20.454], [5.337, 6.537, 23.121], [8.648, 7.725, 17.067], [7.176, 4.805, 20.524], [3.674, 1.09, 18.938], [8.882, 2.214, 19.257], [2.119, 9.017, 15.655], [1.836, 10.418, 24.588], [8.885, 3.6, 20.854], [0.092, 5.13, 22.64], [1.77, 6.285, 20.917], [0.089, 9.126, 24.22], [1.837, 6.537, 23.124], [0.085, 10.38, 22.635], [1.832, 1.032, 20.937], [1.88, 3.76, 20.631], [3.586, 10.375, 22.633], [0.088, 3.874, 24.221], [7.089, 2.4, 22.829], [1.836, 2.724, 24.645], [5.431, 6.257, 21.038], [8.835, 7.272, 18.933], [3.6, 3.646, 18.812], [8.82, 6.209, 20.931], [8.839, 7.975, 24.647], [10.35, 8.661, 19.227], [5.337, 10.416, 24.59], [6.901, 10.303, 20.529], [0.089, 7.656, 22.829], [0.139, 0.882, 18.942], [5.284, 1.088, 20.976], [8.836, 10.416, 24.594], [3.508, 10.304, 20.466], [8.839, 1.288, 23.119], [3.588, 9.124, 24.218], [0.261, 10.198, 20.515], [1.838, 7.977, 24.648], [7.016, 0.973, 18.967], [7.013, 6.128, 18.891], [7.09, 10.374, 22.634], [3.587, 7.65, 22.832], [5.12, 9.09, 20.48], [7.478, 8.571, 19.742], [1.731, 2.274, 16.968], [5.33, 2.453, 19.056], [0.088, 2.408, 22.826], [1.912, 2.331, 18.882], [8.901, 2.113, 17.159], [7.089, 7.65, 22.83], [8.835, 5.166, 24.591], [1.706, 7.435, 19.161], [8.841, 0.719, 20.89], [0.073, 6.075, 18.952], [5.338, 2.724, 24.644], [3.584, 5.123, 22.638], [0.105, 4.778, 20.541], [3.648, 6.554, 19.148], [7.086, 5.124, 22.636], [3.587, 2.401, 22.83], [5.336, 5.165, 24.594], [3.587, 3.872, 24.221], [8.84, 2.725, 24.647], [1.835, 1.289, 23.116], [0.044, 3.437, 18.939], [5.338, 7.975, 24.644], [7.088, 3.872, 24.219], [1.838, 5.167, 24.6], [5.461, 8.306, 17.533], [8.57, 5.956, 12.546], [7.377, 2.811, 16.241], [6.621, 6.657, 15.842], [2.961, 9.076, 18.324], [1.92, 3.878, 14.328], [5.694, 2.787, 17.023], [0.265, 4.454, 16.545], [5.128, 8.465, 12.155], [7.028, 3.122, 14.313], [1.673, 6.494, 14.288], [8.097, 4.528, 16.154], [9.649, 10.01, 16.608], [7.254, 3.461, 18.968], [4.672, 0.078, 15.947], [2.749, 1.486, 14.633], [5.344, 3.792, 20.621], [3.918, 9.012, 16.737], [5.522, 1.015, 13.7]]}, "structure_after_r2SCAN": {"cell_angstrom": [10.5, 10.5, 30.0], "elements": "Si O Si Si Si O O O O Si O O Si O O O O O Si O O Si O O Si Si O Si O Si O O O O Si O O Si O Si O O O Si Si O Si Si Si O Si O O O Si O O O O O O O O Si O O O O O Si O O O Hf Hf Hf Hf Hf Hf O Hf O Hf O O O O O Hf Hf O O O O Hf O O O Hf O O O O O Hf O O O O Hf Hf Hf Hf O O O O O O O O Hf O Hf O O O Hf O O O O Hf O O O O Hf O Hf O O Hf O O Ba Ta Ba O O O Ba Ba O O O Ba O O Ba O Ta O", "tags": "1111011000111011111000110010011000100100011110010011110001100100001101111212212111112121222112222111121212112122121122111121122111221122222212221111111111111111111", "positions_angstrom": [[6.134, -0.384, 14.615], [8.312, 10.117, 11.65], [2.195, 6.943, 15.379], [2.162, 7.035, 9.566], [8.864, 7.868, 6.511], [7.362, 2.035, 11.995], [1.217, 5.722, 9.796], [5.533, 2.681, 6.848], [7.373, 4.471, 6.208], [2.384, 2.802, 9.064], [3.862, 6.902, 15.369], [9.455, 4.275, 10.43], [4.938, 4.69, 11.999], [10.433, 10.126, 8.739], [3.344, 9.941, 10.211], [8.536, 1.309, 9.813], [9.229, 7.958, 10.504], [3.495, 1.91, 9.866], [7.877, 7.595, 9.576], [9.747, 3.645, 5.56], [7.304, 3.575, 8.653], [9.928, 2.061, 5.94], [3.405, 5.217, 12.341], [7.385, 0.378, 15.264], [4.35, 5.27, 8.968], [6.373, 3.944, 7.359], [0.566, 9.811, 11.302], [0.784, 9.171, 7.727], [3.167, 4.187, 8.849], [2.051, 4.91, 13.21], [0.768, 4.729, 12.154], [6.188, 0.344, 5.83], [8.029, 0.079, 7.675], [1.421, 7.861, 8.413], [0.572, 4.466, 10.571], [2.064, 2.247, 7.601], [4.922, 0.519, 8.182], [6.174, 2.19, 13.095], [10.311, 8.581, 6.59], [8.949, 4.845, 6.341], [3.718, 6.763, 9.048], [9.637, 8.35, 13.08], [6.415, 8.64, 14.1], [8.465, 4.615, 9.174], [4.429, 0.581, 9.725], [1.906, 10.106, 7.044], [2.13, 1.106, 6.467], [7.472, 0.808, 10.943], [5.07, 1.144, 6.682], [5.334, 5.141, 7.7], [2.176, 9.444, 11.375], [1.631, 6.232, 16.697], [5.876, 0.542, 10.534], [7.775, 5.95, 9.75], [7.746, 10.481, 6.069], [3.649, 1.097, 5.884], [9.071, 6.394, 5.836], [5.091, 4.929, 10.383], [4.99, 3.104, 12.417], [9.815, 1.931, 7.569], [0.899, 1.515, 5.469], [2.841, 9.758, 12.76], [9.45, 4.824, 7.898], [9.256, 0.728, 8.508], [8.181, 7.773, 7.996], [7.981, 8.925, 5.63], [2.233, 7.826, 10.975], [6.036, 5.584, 12.754], [8.751, 1.072, 5.352], [9.608, 9.099, 11.676], [6.594, 8.253, 10.156], [1.133, 3.054, 10.03], [1.961, 8.112, 20.3], [7.131, 8.237, 23.785], [5.57, 6.64, 19.015], [8.881, 5.653, 22.686], [5.378, 0.401, 22.684], [3.627, 4.061, 20.042], [5.379, 5.651, 22.687], [8.695, 6.959, 16.553], [7.235, 3.986, 20.05], [3.733, 0.209, 18.442], [8.981, 1.344, 18.842], [2.126, 8.569, 15.61], [1.878, 9.532, 24.154], [8.871, 2.743, 20.401], [0.134, 4.244, 22.207], [1.817, 5.42, 20.501], [0.13, 8.24, 23.786], [1.879, 5.651, 22.69], [0.126, 9.494, 22.202], [1.903, 0.176, 20.488], [1.918, 2.923, 20.256], [3.627, 9.489, 22.2], [0.13, 2.988, 23.788], [7.13, 1.514, 22.396], [1.877, 1.838, 24.211], [5.497, 5.398, 20.6], [8.881, 6.477, 18.411], [3.616, 2.787, 18.461], [8.855, 5.361, 20.479], [8.881, 7.089, 24.213], [10.4, 7.81, 18.845], [5.379, 9.53, 24.156], [6.954, 9.459, 20.102], [0.13, 6.77, 22.396], [0.197, 0.059, 18.54], [5.305, 0.223, 20.533], [8.877, 9.53, 24.16], [3.555, 9.42, 20.033], [8.881, 0.402, 22.685], [3.63, 8.238, 23.784], [0.3, 9.344, 20.094], [1.879, 7.091, 24.214], [7.069, 0.184, 18.562], [7.04, 5.335, 18.428], [7.131, 9.488, 22.2], [3.629, 6.764, 22.398], [5.2, 8.232, 20.139], [7.536, 7.752, 19.279], [1.757, 1.609, 16.638], [5.325, 1.576, 18.636], [0.129, 1.522, 22.393], [1.927, 1.513, 18.556], [9.042, 1.384, 16.785], [7.13, 6.764, 22.397], [8.876, 4.28, 24.157], [1.758, 6.638, 18.821], [8.894, -0.152, 20.467], [0.117, 5.26, 18.525], [5.38, 1.838, 24.21], [3.626, 4.237, 22.204], [0.131, 3.964, 20.122], [3.712, 5.696, 18.74], [7.127, 4.238, 22.202], [3.628, 1.515, 22.396], [5.377, 4.279, 24.16], [3.628, 2.986, 23.787], [8.881, 1.839, 24.213], [1.877, 0.403, 22.682], [0.106, 2.616, 18.586], [5.38, 7.089, 24.21], [7.13, 2.986, 23.785], [1.879, 4.281, 24.167], [5.519, 7.641, 17.173], [8.689, 6.075, 12.568], [7.43, 2.271, 16.22], [6.486, 5.792, 15.536], [3.112, 8.271, 18.16], [2.108, 3.666, 14.164], [5.588, 2.041, 16.689], [0.344, 3.777, 16.247], [5.002, 8.115, 12.039], [6.715, 2.912, 14.394], [1.608, 6.283, 14.014], [8.256, 3.934, 16.022], [9.592, 9.313, 15.836], [7.383, 2.677, 18.339], [4.806, -0.481, 15.65], [3.017, 1.275, 14.523], [5.457, 2.942, 20.148], [4.003, 8.515, 16.513], [5.555, 0.695, 13.449]]}, "run_times": ["melt and quench of 2 cells with the learned potential PET-MAD, 64 runs (163 atoms): 2,052 to 5,131 s each on 4 vCPUs (AMD EPYC, Intel Xeon).", "r²SCAN relaxation, 128 runs (163 atoms): 124 to 1,197 s each on 16 vCPUs (AMD EPYC, Intel Xeon).", "HSE06 single point, 4 runs (163 atoms): 412 to 1,347 s each on 16 vCPUs (AMD EPYC, Intel Xeon)."]}